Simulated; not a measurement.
{"formula": "Ag2ScInO4", "space_group": "P-3m1", "property": "point defect", "of": {"defect": "Zr on Sc's site"}, "method": {"name": "DD-RSH-CAM supercell at one k-point, with the atoms held where r²SCAN left them after a search in PBEsol, and corrected for its size", "program": "VASP 6.6.1, with our DFT code for the band gap and the permittivities, and pydefect 0.10.1 for the correction", "known_error": "Seventeen donors' levels were 0.19 eV from measured ones on average, but the six deeper than 0.1 eV were 0.4 off and the worst 1.7."}, "notes": ["Charges from +1 to −1 were calculated, in a supercell of 72 atoms whose images lie 9.7 Å apart. There, at one mean-value k-point, away from Γ, VASP relaxed ten defect structures with PBEsol, and then, with r²SCAN, the best at each charge that the defect held. A relaxation stops, often at its first step in the second functional, once it is predicted to gain under 4 meV more in the first or 8 meV in the second, and that gain is counted. One that runs out of steps may have up to 50 meV left. The size correction (after Kumagai and Oba) uses a static permittivity of 7.9 to 11.8 by axis.", "Only the nearest neighbours are listed, so longer bonds may be left out.", "The remaining notes are on the crystal's structure and ground state.", "r²SCAN puts Cu's and Ag's filled d levels too high, so such a compound's gap is typically 0.8 to 1.5 eV too narrow, and can close."], "caution": "Some of these results are doubtful; see the notes after them.", "structure": {"cell": {"a": 3.243, "c": 12.524}, "sites": [["Ag", "2d", "1/3", "2/3", 0.246], ["Sc", "1a", 0, 0, 0], ["In", "1b", 0, 0, 0.5], ["O", "2d", "1/3", "2/3", 0.0805], ["O", "2d", "1/3", "2/3", 0.4126]], "relaxed_in": "r²SCAN", "starting_structure": "a calculated one from the Open Quantum Materials Database"}, "values": {"host_band_gap_eV": 2.92, "stable_charges": [1, 0], "transition_levels": [{"charges": "+1/0", "above_valence_band_eV": 2.87, "below_conduction_band_eV": 0.05, "kind": "shallow donor"}]}, "ground_state": {"method": "r²SCAN", "program": "our DFT code", "energy_above_hull_meV_per_atom": 3, "magnetic_order": "none"}, "notes_on_the_results": {"notes": ["VASP then ran DD-RSH-CAM on two of the defect's structures and on the perfect cell, with the atoms held. Those are the states that were stable in r²SCAN or might become so, with any other spin that lay lowest in PBEsol but that neither of the two could hold, and the hybrid hasn't tested any other charge. The valence-band top is the perfect cell's highest level, moved by r²SCAN's step from its k-point to the true top, and the gap of 2.9 eV is DD-RSH-CAM's by our DFT code. DD-RSH-CAM's share of exact exchange falls from 100% at short range to 19% at long range, which is the inverse of the crystal's electronic permittivity, and is half way between at 0.3 Å.", "As the Fermi level rises through the gap, the defect's charge goes from +1 to 0. (+1/0) is shallow: no deeper state of its electron was found, and a hydrogen-like model with a calculated band mass of 0.4 free-electron masses binds it by roughly 0.052 eV. No negative state was found to be stable in the gap.", "Counting from the valence-band top, the study from r²SCAN's energies, in HSE06's gap of 2.2 eV, has (+1/0) shallow, about 0.052 eV from the conduction-band bottom by a hydrogen-like model.", "At a charge of +1, it has 6 O at 2.11 Å, where Sc had 6 O at 2.13 Å.", "In DD-RSH-CAM some of the charge is in a band at a charge of 0, so that state is left out.", "Where Zr has a partly filled d or f shell, its levels are less sure, since its structures and spins come from semilocal functionals, and a hybrid too can misplace such a shell. At a charge of −1 the extra electrons spread widely from each of the search's usual starting structures that settled in PBEsol, whose conduction band lies too low. So four distorted starting structures were relaxed again at a k-point where that band lies 0.80 eV higher. None gave a settled structure with those electrons localised in the gap. A DX centre isn't ruled out.", "These further numbers aren't settled. A state at a charge of 0 isn't counted, since some of the charge is in a band. If it is counted, then by DD-RSH-CAM's own states, at +1 and 0, (+1/0) lies 0.13 eV inside the conduction band. The energy of so spread an electron depends on the cell. At its one k-point, the perfect crystal's lowest empty level lies 0.62 eV above the conduction-band bottom, and the electron gains up to 0.34 eV by exchange with itself.", "A shallow level's depth isn't the hybrid's own, since the model takes its mass and permittivity from the study in r²SCAN. In our tests on nine oxides of Zn, Cd or main-group metals, DD-RSH-CAM's gap was always wider than the measured one, by 0.7 eV on average. So this gap may be too wide, and levels may lie nearer one edge or both than is given."]}, "run_times": {"this_property": ["Our DFT code, r²SCAN DFPT permittivity and Born charges with their ground state (8 atoms, 225 k-points, further k-points of its own for the field's response): 12 s on 16 vCPUs (AMD EPYC).", "Our DFT code, RPA@r²SCAN dielectric matrix at one q-point with its ground state (8 atoms, 9 k-points, 1,024 empty bands, 150 eV screening cutoff): 6 s on 16 vCPUs (AMD EPYC).", "Our DFT code, DD-RSH-CAM single point (8 atoms, 225 k-points): 98 s on 16 vCPUs (Intel Xeon).", "Our DFT code, DD-RSH-CAM's screened stand-in single point with band energies (8 atoms, 225 k-points, bands at 2 k-points): 94 s on 16 vCPUs (Intel Xeon).", "Our DFT code, r²SCAN single point (8 atoms, 98 k-points): 7 s on 4 vCPUs (Intel Xeon).", "Our DFT code, HSE06 single point with band energies (8 atoms, 225 k-points, bands at 2 k-points): 63 s on 16 vCPUs (AMD EPYC).", "Our DFT code, r²SCAN single point with band energies (8 atoms, 225 k-points, bands at 4 k-points): 7 s on 4 vCPUs (Intel Xeon).", "Our DFT code, r²SCAN DFPT Γ-point phonons, permittivity and Born charges with their ground state (8 atoms, 225 k-points, further k-points of its own for the field's response): 25 s on 16 vCPUs (AMD EPYC).", "pydefect, finite-size charge corrections, 10 runs: 2 to 3 s each on 4 vCPUs, summing to 23 s.", "Its runs, timed or not, include those on the perfect crystal, and the semilocal search for the defect's structures."]}}